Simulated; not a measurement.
{"material": "amorphous SiO₂/largely crystalline HfO₂ with an oxide layer of 50% Ce and 50% Ge", "family": "dipole layers between amorphous silica and largely crystalline hafnia", "design": {"dopant": "Ge", "codopant": "Ce", "share": 50}, "added_cations_1e14_per_cm2": {"Ce": 3.63, "Ge": 3.63}, "method": "Learned potentials made this structure. NEP89 quenched the two films, and PET-MAD relaxed them, and then, with every mass set to 25 u, melted the middle of the stack at 5000 K, held it at 3200 K for 4.5 ps, cooled it to 1400 K in 9 ps and then to 100 K, and relaxed it. r²SCAN at 500 eV (PAW, Γ point, dipole correction) then relaxed it for up to 12 steps, towards 0.12 eV/Å. Atoms tagged 0 stayed where the potentials put them, and those tagged 2 moved as one body. The undoped stacks' and crystalline oxides' values were calculated beforehand in the DFT code, with the same PAW files. A threshold shift is the vacuum step of a blank, which is the same stack with a layer of HfO₂, less this stack's.", "check_against_measurements": "This method missed its check: for six elements, differences between mean shifts were 0.32 V off, where 0.25 was allowed and predicting no change gives 0.44. That supports a large change's direction, and not its size. The other quantities are unchecked. No measured shift was compared for Ce. No measured shift was compared for Ge.", "limits": "There is no silicon channel, gate metal or fixed charge, and the layer was put at the interface by hand. The potentials have no explicit long-range electrostatics. PET-MAD's energies favour large dipoles more than r²SCAN's do, so it probably exaggerates differences between layers. The slab's free faces can set its gap. The melt's height is fixed by an assumed volume for each oxide, which the added thickness mostly repeats.", "note": "This is one small glass. Its step scatters from glass to glass by 0.6 to 1.2 V, depending on the layer, so only the mean of many is a prediction. A state's shares are as the DFT code divides it among the atoms, and another division would give other shares.", "zero_of_the_shifts": "The blank only adds HfO₂ to HfO₂, which should shift nothing, yet its vacuum step lies 0.26 ± 0.05 V from that of the stack with no layer, for an unknown cause. So the zero of these shifts is unsure by about that much, and those from the blank were mostly more negative than the measured ones.", "threshold_shift_of_all_cells_V": {"mean": -0.392, "standard_error": 0.061, "cells": 122, "mean_from_the_stack_with_no_layer": -0.126}, "r2SCAN": {"vacuum_step_hafnia_less_silica_eV": -0.794, "slab_gap_eV": 1.239, "highest_filled_state_shares": {"O": 0.92, "Si": 0.0, "Hf": 0.03, "Ce": 0.04, "Ge": 0.0}, "lowest_empty_state_shares": {"O": 0.04, "Si": 0.0, "Hf": 0.0, "Ce": 0.96, "Ge": 0.0}, "threshold_shift_V": -0.825, "largest_force_left_eV_per_angstrom": 0.061, "dopants": {"Ce": {"effective_coordination_number": 4.67, "oxygen_bond_angstrom": 2.219, "share_of_its_oxygens_on_Si": 0.55, "share_of_its_oxygens_on_Hf": 0.5}, "Ge": {"effective_coordination_number": 4.47, "oxygen_bond_angstrom": 1.784, "share_of_its_oxygens_on_Si": 0.41, "share_of_its_oxygens_on_Hf": 0.47}}, "Si_O_Si_bridges": 40, "oxygens_on_one_Si": 16, "O_O_bonds": 0}, "structure_from_the_learned_potentials": {"cell_angstrom": [10.5, 10.5, 30.0], "elements": "O O O O O O Si Si O Si Si O Si Si O O O Si O O O O O Si O Si O O O O O O Si O O Si Si Si O Si O O O O Si O O O Si O O Si Si Si O Si O O O Si O Si O O O Si O O O Si O O O Hf O Hf O O Hf O O O O O Hf Hf O O O O O O Hf O Hf O O O O Hf O O O O O O Hf Hf Hf Hf O O Hf O O O Hf Hf O O O Hf O O O Hf Hf Hf O Hf O O O Hf Hf O O Hf O O O O O Hf O O O O Ce O O O Ce Ge Ge O O O O O O O Ce Ce O O Ge Ge", "tags": "010010110101110000001111100001100101110110010101000011100010001111111111211221122212122212112112111122211112121122222122212122222121121112112111111111111111111111111111", "positions_angstrom": [[6.141, 8.973, 7.713], [0.258, 3.55, 12.307], [9.391, 1.949, 9.473], [10.166, 5.298, 6.667], [1.017, 7.709, 10.224], [6.963, 2.756, 8.825], [8.353, 3.194, 9.57], [3.528, 3.284, 15.073], [1.742, 6.793, 5.895], [4.868, 8.808, 10.778], [8.683, 5.002, 7.273], [7.742, 9.684, 13.598], [9.169, 3.39, 12.521], [1.324, 7.514, 13.95], [5.403, 3.307, 6.867], [3.148, 7.397, 8.071], [1.824, 9.548, 8.396], [3.17, 6.574, 6.667], [3.683, 3.306, 8.845], [4.172, 9.455, 9.462], [6.276, 9.476, 11.268], [8.742, 2.308, 13.62], [9.751, 6.026, 11.118], [3.092, 4.027, 10.325], [5.144, 7.265, 10.486], [0.199, 6.823, 6.417], [8.494, 9.266, 6.989], [4.538, 7.1, 5.938], [6.724, 8.22, 5.417], [3.662, 9.872, 17.086], [6.673, 4.182, 16.996], [7.877, 6.436, 7.051], [0.592, 8.653, 8.983], [2.604, 2.858, 11.328], [10.077, 9.801, 9.466], [9.03, 0.418, 9.915], [0.893, 6.319, 11.062], [10.106, 2.973, 16.381], [7.638, 0.006, 9.227], [8.299, 5.946, 11.867], [0.387, 1.955, 15.423], [3.407, 5.007, 6.918], [8.854, 4.558, 8.846], [1.845, 5.156, 10.323], [5.357, 8.448, 6.356], [8.437, 8.382, 19.06], [4.016, 9.436, 6.698], [6.261, 1.127, 12.706], [8.147, 7.855, 6.207], [7.968, 3.675, 6.587], [6.979, 1.038, 6.88], [7.304, 10.127, 7.7], [5.356, 1.268, 14.045], [5.519, 5.726, 10.316], [8.619, 0.333, 11.507], [4.506, 4.257, 7.834], [0.11, 7.644, 7.819], [5.345, 5.358, 8.747], [7.898, 7.302, 12.622], [3.329, 9.028, 8.146], [9.567, 7.525, 5.439], [6.842, 2.643, 7.215], [8.275, 3.281, 11.166], [9.514, 4.412, 15.858], [3.863, 8.903, 12.041], [7.204, 10.393, 12.215], [4.401, 4.763, 11.006], [0.463, 8.869, 13.722], [7.043, 5.578, 10.878], [1.633, 2.706, 12.642], [1.416, 6.62, 12.567], [1.204, 1.173, 12.82], [10.311, 3.54, 24.581], [3.212, 9.376, 18.946], [3.269, 10.435, 20.928], [10.31, 10.23, 23.055], [5.06, 9.112, 22.768], [6.718, 2.458, 20.524], [5.193, 6.341, 20.46], [5.059, 6.39, 22.569], [5.06, 3.86, 22.759], [6.808, 3.54, 24.578], [3.317, 5.646, 20.999], [8.56, 9.115, 22.762], [4.996, 1.425, 20.455], [6.81, 4.978, 23.049], [10.312, 6.346, 24.52], [10.308, 1.096, 24.532], [4.728, 5.053, 18.818], [1.559, 9.11, 22.764], [10.16, 5.143, 20.867], [9.674, 5.684, 18.443], [1.559, 7.638, 24.152], [3.65, 4.602, 16.025], [9.794, 6.587, 16.525], [8.561, 3.865, 22.766], [9.216, 10.128, 15.897], [1.888, 7.919, 19.332], [4.967, 0.018, 19.072], [4.991, 0.819, 17.083], [5.068, 1.139, 22.571], [8.56, 6.392, 22.566], [3.307, 8.786, 24.583], [10.257, 7.66, 20.63], [8.621, 2.231, 16.661], [8.121, 7.326, 15.546], [10.404, 9.062, 19.158], [1.56, 2.391, 24.157], [8.475, 6.626, 20.267], [5.059, 7.639, 24.155], [0.058, 2.576, 20.368], [1.558, 4.797, 19.199], [10.312, 4.976, 23.049], [3.31, 6.343, 24.524], [1.564, 6.387, 22.566], [10.308, 8.787, 24.579], [3.31, 10.224, 23.054], [6.544, 9.025, 19.299], [6.809, 6.346, 24.523], [6.81, 8.788, 24.581], [8.561, 1.145, 22.571], [1.53, 1.218, 20.511], [1.562, 3.858, 22.762], [4.633, 8.032, 19.585], [3.311, 3.537, 24.58], [3.311, 4.976, 23.05], [8.559, 7.642, 24.151], [5.061, 2.392, 24.153], [3.312, 1.095, 24.524], [6.681, 3.973, 19.036], [1.556, 1.138, 22.574], [6.795, 7.677, 20.842], [6.934, 10.485, 20.797], [6.81, 10.23, 23.056], [8.635, 1.508, 20.439], [3.171, 2.419, 20.095], [5.179, 2.447, 18.451], [8.56, 2.392, 24.158], [0.011, 8.153, 17.41], [10.272, 0.028, 20.961], [6.814, 1.098, 24.532], [8.601, 3.32, 19.224], [0.477, 3.171, 17.742], [1.431, 6.364, 20.479], [1.488, 0.016, 18.917], [9.245, 0.445, 18.742], [8.517, 4.816, 13.053], [6.354, 5.398, 14.776], [7.324, 3.672, 15.063], [2.853, 7.95, 14.435], [4.816, 2.826, 14.097], [4.233, 0.094, 14.164], [5.808, 6.333, 16.721], [8.482, 0.533, 17.146], [10.29, 4.096, 19.229], [6.206, 1.247, 15.427], [6.896, 0.122, 17.69], [0.668, 6.612, 15.114], [2.338, 3.339, 13.975], [5.616, 8.068, 14.355], [3.522, 2.136, 16.275], [7.019, 6.046, 18.747], [10.198, 0.334, 14.115], [3.17, 3.707, 18.147], [5.991, 8.146, 17.39], [6.811, 5.06, 20.928], [4.138, 8.875, 13.762], [7.384, 8.011, 14.127]]}, "structure_after_r2SCAN": {"cell_angstrom": [10.5, 10.5, 30.0], "elements": "O O O O O O Si Si O Si Si O Si Si O O O Si O O O O O Si O Si O O O O O O Si O O Si Si Si O Si O O O O Si O O O Si O O Si Si Si O Si O O O Si O Si O O O Si O O O Si O O O Hf O Hf O O Hf O O O O O Hf Hf O O O O O O Hf O Hf O O O O Hf O O O O O O Hf Hf Hf Hf O O Hf O O O Hf Hf O O O Hf O O O Hf Hf Hf O Hf O O O Hf Hf O O Hf O O O O O Hf O O O O Ce O O O Ce Ge Ge O O O O O O O Ce Ce O O Ge Ge", "tags": "010010110101110000001111100001100101110110010101000011100010001111111111211221122212122212112112111122211112121122222122212122222121121112112111111111111111111111111111", "positions_angstrom": [[6.141, 8.973, 7.713], [0.162, 3.469, 12.123], [9.391, 1.949, 9.473], [10.166, 5.298, 6.667], [1.041, 7.714, 10.212], [6.963, 2.756, 8.825], [8.346, 3.191, 9.561], [3.369, 3.316, 14.897], [1.742, 6.793, 5.895], [4.822, 8.791, 10.781], [8.683, 5.002, 7.273], [7.611, 9.694, 13.571], [9.096, 3.375, 12.46], [1.259, 7.463, 13.912], [5.403, 3.307, 6.867], [3.148, 7.397, 8.071], [1.824, 9.548, 8.396], [3.17, 6.574, 6.667], [3.683, 3.306, 8.845], [4.172, 9.455, 9.462], [6.246, 9.439, 11.235], [8.667, 2.294, 13.55], [9.754, 6.038, 11.042], [3.088, 4.013, 10.307], [5.061, 7.235, 10.526], [0.199, 6.823, 6.417], [8.494, 9.266, 6.989], [4.538, 7.1, 5.938], [6.724, 8.22, 5.417], [3.345, 9.885, 16.873], [6.403, 4.118, 16.805], [7.877, 6.436, 7.051], [0.592, 8.653, 8.983], [2.56, 2.825, 11.255], [10.077, 9.801, 9.466], [9.028, 0.416, 9.919], [0.897, 6.309, 11.023], [9.902, 2.937, 16.24], [7.638, 0.006, 9.227], [8.312, 5.974, 11.808], [0.255, 1.952, 15.311], [3.407, 5.007, 6.918], [8.854, 4.558, 8.846], [1.858, 5.159, 10.287], [5.357, 8.448, 6.356], [8.127, 8.356, 18.884], [4.016, 9.436, 6.698], [6.163, 1.133, 12.6], [8.147, 7.855, 6.207], [7.968, 3.675, 6.587], [6.979, 1.038, 6.88], [7.304, 10.127, 7.7], [5.227, 1.296, 13.914], [5.498, 5.716, 10.324], [8.582, 0.316, 11.502], [4.506, 4.257, 7.834], [0.11, 7.644, 7.819], [5.345, 5.358, 8.747], [7.94, 7.344, 12.554], [3.329, 9.028, 8.146], [9.567, 7.525, 5.439], [6.842, 2.643, 7.215], [8.156, 3.26, 11.139], [9.334, 4.377, 15.718], [3.78, 8.958, 12.002], [7.136, 10.395, 12.173], [4.406, 4.718, 11.006], [0.399, 8.81, 13.664], [7.036, 5.611, 10.844], [1.538, 2.668, 12.521], [1.403, 6.568, 12.537], [1.166, 1.128, 12.749], [9.963, 3.504, 24.384], [2.887, 9.361, 18.732], [2.947, 10.398, 20.716], [9.961, 10.194, 22.859], [4.712, 9.076, 22.572], [6.406, 2.424, 20.33], [4.838, 6.323, 20.277], [4.711, 6.354, 22.372], [4.712, 3.824, 22.562], [6.46, 3.505, 24.382], [2.98, 5.617, 20.802], [8.211, 9.079, 22.566], [4.701, 1.364, 20.261], [6.462, 4.943, 22.853], [9.964, 6.31, 24.324], [9.959, 1.061, 24.336], [4.447, 5.023, 18.632], [1.211, 9.074, 22.567], [9.834, 5.104, 20.685], [9.445, 5.657, 18.276], [1.211, 7.602, 23.956], [3.517, 4.627, 15.849], [9.632, 6.55, 16.387], [8.212, 3.829, 22.57], [9.05, 10.11, 15.78], [1.574, 7.914, 19.194], [4.658, -0.018, 18.848], [4.725, 0.792, 16.878], [4.719, 1.103, 22.375], [8.212, 6.357, 22.37], [2.959, 8.75, 24.386], [9.926, 7.623, 20.458], [8.418, 2.204, 16.488], [7.973, 7.282, 15.447], [10.086, 9.038, 19.005], [1.212, 2.355, 23.961], [8.149, 6.602, 20.08], [4.711, 7.603, 23.959], [-0.257, 2.547, 20.209], [1.285, 4.765, 19.027], [9.964, 4.941, 22.853], [2.962, 6.308, 24.328], [1.216, 6.351, 22.37], [9.96, 8.752, 24.383], [2.962, 10.188, 22.858], [6.223, 8.981, 19.079], [6.461, 6.311, 24.327], [6.462, 8.752, 24.385], [8.213, 1.109, 22.375], [1.211, 1.181, 20.321], [1.214, 3.822, 22.566], [4.306, 7.979, 19.318], [2.963, 3.502, 24.383], [2.963, 4.94, 22.853], [8.211, 7.607, 23.955], [4.713, 2.357, 23.957], [2.964, 1.06, 24.327], [6.38, 3.935, 18.844], [1.208, 1.102, 22.378], [6.449, 7.64, 20.623], [6.557, 10.454, 20.601], [6.462, 10.194, 22.86], [8.32, 1.496, 20.262], [2.847, 2.372, 19.875], [4.868, 2.409, 18.269], [8.212, 2.356, 23.962], [-0.237, 8.141, 17.259], [9.949, -0.004, 20.772], [6.466, 1.062, 24.335], [8.303, 3.31, 19.045], [0.231, 3.116, 17.623], [1.1, 6.34, 20.292], [1.161, -0.003, 18.72], [8.918, 0.432, 18.581], [8.52, 4.833, 12.98], [6.206, 5.394, 14.588], [7.164, 3.663, 14.905], [2.787, 7.902, 14.41], [4.615, 2.821, 13.889], [4.175, 0.07, 14.152], [5.526, 6.278, 16.525], [8.213, 0.511, 16.961], [10.002, 4.061, 19.075], [6.052, 1.365, 15.303], [6.614, 0.081, 17.461], [0.596, 6.55, 15.063], [2.154, 3.409, 13.838], [5.518, 8.01, 14.211], [3.303, 2.16, 16.077], [6.785, 5.988, 18.512], [10.134, 0.299, 14.043], [2.889, 3.677, 17.977], [5.734, 8.116, 17.173], [6.45, 5.034, 20.717], [4.04, 8.856, 13.716], [7.286, 7.999, 14.031]]}, "run_times": ["melt and quench of 2 cells with the learned potential PET-MAD, 64 runs (168 atoms): 2,917 to 5,629 s each on 4 vCPUs (AMD EPYC, Intel Xeon).", "r²SCAN relaxation, 128 runs (168 atoms): 474 to 12,619 s each on 16 vCPUs (AMD EPYC, Intel Xeon).", "HSE06 single point, 4 runs (168 atoms): 518 to 1,249 s each on 16 vCPUs (AMD EPYC, Intel Xeon)."]}